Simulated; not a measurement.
{"series": "added Cl, on bare 4H-SiC(11-20)", "what_changes": "the coverage", "about": "These values are gathered from the members' own records, and the series may have further members that aren't given here. A pair of members is compared in the methods that have both. The methods disagree on it if two put it in opposite orders, each by more than any stated margin, and it's otherwise too close to tell if one is within that margin. Signs are counted likewise. A percentage is null where the mean size is within the margin. Agreement between methods doesn't show that they're right.", "quantities": [{"quantity": "the mean energy of 1/2 Cl₂(g) → Cl(surface), in eV", "methods_and_checks": ["r²SCAN+rVV10, on the lowest structures that a search on learned potentials and DFT's relaxations found. A mean or a change counts from the starting surface. RPBE, rev-vdW-DF2 and HSE06 are single points on the r²SCAN+rVV10 structures and lattice, and of those only rev-vdW-DF2 has dispersion. The cell keeps the untreated lattice, so a modified layer can be strained. Energies have no zero-point, thermal or spin–orbit terms, and none is a barrier. Against measurements, r²SCAN+rVV10 overbound atoms on metals by a mean 12% of their bonds (28% for halogens), where RPBE erred by 5%, and its shifts of levels were off by 38%. Both missed our marks. No binding energy was checked on a semiconductor."], "members": [{"member": "1.9 per nm², or 1 for each (1×1) cell of the unreconstructed face", "note": "The added atoms lie on the surface, and break none of its back bonds.", "r²SCAN+rVV10": -2.47, "RPBE": -1.84, "rev-vdW-DF2": -2.17, "HSE06": -2.13}, {"member": "3.7 per nm², or 2 for each (1×1) cell of the unreconstructed face", "note": "The added atoms lie on the surface, and break none of its back bonds.", "r²SCAN+rVV10": -2.45, "RPBE": -1.82, "rev-vdW-DF2": -2.16, "HSE06": -2.11}, {"member": "7.5 per nm², or 4 for each (1×1) cell of the unreconstructed face", "note": "The added atoms lie on the surface, and break none of its back bonds.", "r²SCAN+rVV10": -2.42, "RPBE": -1.69, "rev-vdW-DF2": -2.08, "HSE06": -2.06}, {"member": "11.2 per nm², or 6 for each (1×1) cell of the unreconstructed face", "note": "Back bonds broken in the cell: 11. Added atoms that lie beneath a neighbour: 0. Atoms other than H, N, O, S and halogens that lie over 1.2 Å from the starting places that they best match: 4 C (up to 5.0 Å; 1 lifted by over 1.5 Å, and at most 1.5) and 2 Si (up to 5.0 Å; 2 lifted by over 1.5 Å, and at most 3.5). New bonds among the surface's own atoms: 4 C–C and 2 C–Si.", "r²SCAN+rVV10": -2.03, "RPBE": -1.57, "rev-vdW-DF2": -1.88, "HSE06": -1.79}, {"member": "14.9 per nm², or 8 for each (1×1) cell of the unreconstructed face", "note": "Back bonds broken in the cell: 12. Added atoms that lie beneath a neighbour: 0. Atoms other than H, N, O, S and halogens that lie over 1.2 Å from the starting places that they best match: 4 C (up to 4.5 Å; 2 lifted by over 1.5 Å, and at most 2.4) and 2 Si (up to 4.8 Å; 2 lifted by over 1.5 Å, and at most 4.4). New bonds among the surface's own atoms: 4 C–C.", "r²SCAN+rVV10": -1.93, "RPBE": -1.43, "rev-vdW-DF2": -1.77, "HSE06": -1.69}, {"member": "18.6 per nm², or 10 for each (1×1) cell of the unreconstructed face", "note": "Back bonds broken in the cell: 15. Added atoms that lie beneath a neighbour: 1. Atoms other than H, N, O, S and halogens that lie over 1.2 Å from the starting places that they best match: 4 C (up to 5.2 Å; 2 lifted by over 1.5 Å, and at most 2.8) and 3 Si (up to 5.7 Å; 3 lifted by over 1.5 Å, and at most 4.5). New bonds among the surface's own atoms: 3 C–Si and 4 C–C.", "r²SCAN+rVV10": -1.66, "RPBE": -1.15, "rev-vdW-DF2": -1.53, "HSE06": -1.4}], "agreement": {"margin": 0.03, "all methods": {"on_each_member's_sign": {"agree": 6, "disagree": 0}, "on_each_pair's_order": {"agree": 13, "disagree": 0, "too_close_to_tell": 2}}, "RPBE against r²SCAN+rVV10": {"on_each_member's_sign": {"agree": 6, "disagree": 0}, "on_each_pair's_order": {"agree": 13, "disagree": 0, "too_close_to_tell": 2}, "mean_difference": 0.577, "mean_absolute_difference_as_percent_of_the_mean_size": 26.7, "mean_absolute_difference_in_changes_between_members_as_percent_of_their_mean_size": 31.0}, "rev-vdW-DF2 against r²SCAN+rVV10": {"on_each_member's_sign": {"agree": 6, "disagree": 0}, "on_each_pair's_order": {"agree": 13, "disagree": 0, "too_close_to_tell": 2}, "mean_difference": 0.228, "mean_absolute_difference_as_percent_of_the_mean_size": 10.6, "mean_absolute_difference_in_changes_between_members_as_percent_of_their_mean_size": 27.2}, "HSE06 against r²SCAN+rVV10": {"on_each_member's_sign": {"agree": 6, "disagree": 0}, "on_each_pair's_order": {"agree": 13, "disagree": 0, "too_close_to_tell": 2}, "mean_difference": 0.297, "mean_absolute_difference_as_percent_of_the_mean_size": 13.7, "mean_absolute_difference_in_changes_between_members_as_percent_of_their_mean_size": 16.3}}}, {"quantity": "the rise of the vacuum level over the slab's inside, in eV", "methods_and_checks": [{"for": ["1.9 per nm², or 1 for each (1×1) cell of the unreconstructed face", "3.7 per nm², or 2 for each (1×1) cell of the unreconstructed face", "7.5 per nm², or 4 for each (1×1) cell of the unreconstructed face"], "about": "r²SCAN+rVV10, on the lowest structures that a search on learned potentials and DFT's relaxations found. A mean or a change counts from the starting surface. RPBE, rev-vdW-DF2 and HSE06 are single points on the r²SCAN+rVV10 structures and lattice, and of those only rev-vdW-DF2 has dispersion. The cell keeps the untreated lattice, so a modified layer can be strained. Energies have no zero-point, thermal or spin–orbit terms, and none is a barrier. Against measurements, r²SCAN+rVV10 overbound atoms on metals by a mean 12% of their bonds (28% for halogens), where RPBE erred by 5%, and its shifts of levels were off by 38%. Both missed our marks. No binding energy was checked on a semiconductor."}, {"for": ["11.2 per nm², or 6 for each (1×1) cell of the unreconstructed face", "14.9 per nm², or 8 for each (1×1) cell of the unreconstructed face", "18.6 per nm², or 10 for each (1×1) cell of the unreconstructed face"], "about": "r²SCAN+rVV10, on the lowest structures that a search on learned potentials and DFT's relaxations found. A mean or a change counts from the starting surface. RPBE, rev-vdW-DF2 and HSE06 are single points on the r²SCAN+rVV10 structures and lattice, and of those only rev-vdW-DF2 has dispersion. The cell keeps the untreated lattice, so a modified layer can be strained. Energies have no zero-point, thermal or spin–orbit terms, and none is a barrier. Against measurements, r²SCAN+rVV10 overbound atoms on metals by a mean 12% of their bonds (28% for halogens), where RPBE erred by 5%, and its shifts of levels were off by 38%. Both missed our marks. No binding energy was checked on a semiconductor. A rebuilt layer's shift of levels depends on the structure that its search ended in, which all the methods share. In 76 such layers a second search moved it by a mean 22% (0.24 eV) in r²SCAN+rVV10, and by up to 2 eV, with a change of sign. It moved 78 plain overlayers' shifts by a mean 4%, and seven of those by 0.05 to 0.5 eV."}], "members": [{"member": "1.9 per nm², or 1 for each (1×1) cell of the unreconstructed face", "r²SCAN+rVV10": 0.25, "RPBE": 0.31, "rev-vdW-DF2": 0.29, "HSE06": 0.26}, {"member": "3.7 per nm², or 2 for each (1×1) cell of the unreconstructed face", "r²SCAN+rVV10": 0.45, "RPBE": 0.56, "rev-vdW-DF2": 0.52, "HSE06": 0.47}, {"member": "7.5 per nm², or 4 for each (1×1) cell of the unreconstructed face", "r²SCAN+rVV10": 0.59, "RPBE": 0.69, "rev-vdW-DF2": 0.63, "HSE06": 0.66}, {"member": "11.2 per nm², or 6 for each (1×1) cell of the unreconstructed face", "r²SCAN+rVV10": 0.04, "RPBE": 0.11, "rev-vdW-DF2": 0.02, "HSE06": 0.13}, {"member": "14.9 per nm², or 8 for each (1×1) cell of the unreconstructed face", "r²SCAN+rVV10": 0.79, "RPBE": 0.78, "rev-vdW-DF2": 0.69, "HSE06": 0.89}, {"member": "18.6 per nm², or 10 for each (1×1) cell of the unreconstructed face", "r²SCAN+rVV10": 0.28, "RPBE": 0.3, "rev-vdW-DF2": 0.21, "HSE06": 0.39}], "agreement": {"margin": 0.03, "all methods": {"on_each_member's_sign": {"agree": 5, "disagree": 0, "too_close_to_tell": 1}, "on_each_pair's_order": {"agree": 14, "disagree": 1}}, "RPBE against r²SCAN+rVV10": {"on_each_member's_sign": {"agree": 6, "disagree": 0}, "on_each_pair's_order": {"agree": 14, "disagree": 0, "too_close_to_tell": 1}, "mean_difference": 0.0583, "mean_absolute_difference_as_percent_of_the_mean_size": 15.4, "mean_absolute_difference_in_changes_between_members_as_percent_of_their_mean_size": 17.2}, "rev-vdW-DF2 against r²SCAN+rVV10": {"on_each_member's_sign": {"agree": 5, "disagree": 0, "too_close_to_tell": 1}, "on_each_pair's_order": {"agree": 14, "disagree": 0, "too_close_to_tell": 1}, "mean_difference": -0.00667, "mean_absolute_difference_as_percent_of_the_mean_size": 14.2, "mean_absolute_difference_in_changes_between_members_as_percent_of_their_mean_size": 25.1}, "HSE06 against r²SCAN+rVV10": {"on_each_member's_sign": {"agree": 6, "disagree": 0}, "on_each_pair's_order": {"agree": 14, "disagree": 0, "too_close_to_tell": 1}, "mean_difference": 0.0667, "mean_absolute_difference_as_percent_of_the_mean_size": 16.7, "mean_absolute_difference_in_changes_between_members_as_percent_of_their_mean_size": 15.4}}}, {"quantity": "the energy to take off SiCl(g), in eV", "methods_and_checks": ["r²SCAN+rVV10. Each value is one local removal from the lowest structure that a search found, with ligands from within 5 Å. What stays behind was only relaxed, so a value is an upper bound, and can jump by several eV between members with the atom that was within reach and how well its hole heals. All the methods share those structures, so their agreement doesn't make such a jump a trend in etching. None has been checked against a measurement. RPBE, rev-vdW-DF2 and HSE06 are single points on the r²SCAN+rVV10 structures and lattice, and of those only rev-vdW-DF2 has dispersion. The cell keeps the untreated lattice, so a modified layer can be strained. Energies have no zero-point, thermal or spin–orbit terms, and none is a barrier."], "members": [{"member": "1.9 per nm², or 1 for each (1×1) cell of the unreconstructed face", "note": "Bonds cut: 3 C–Si and 1 Si–Cl. It had none of its 1 ligand, and took 1 from other atoms.", "r²SCAN+rVV10": 5.55, "RPBE": 3.78, "rev-vdW-DF2": 4.68, "HSE06": 5.0}, {"member": "3.7 per nm², or 2 for each (1×1) cell of the unreconstructed face", "note": "Bonds cut: 3 C–Si and 1 Si–Cl. It had none of its 1 ligand, and took 1 from other atoms.", "r²SCAN+rVV10": 5.18, "RPBE": 3.27, "rev-vdW-DF2": 4.16, "HSE06": 4.5}, {"member": "7.5 per nm², or 4 for each (1×1) cell of the unreconstructed face", "note": "Bonds cut: 3 C–Si. It had 1 of its 1 ligand already.", "r²SCAN+rVV10": 4.71, "RPBE": 2.47, "rev-vdW-DF2": 3.58, "HSE06": 3.9}], "agreement": {"margin": 0.03, "all methods": {"on_each_member's_sign": {"agree": 3, "disagree": 0}, "on_each_pair's_order": {"agree": 3, "disagree": 0}}, "RPBE against r²SCAN+rVV10": {"on_each_member's_sign": {"agree": 3, "disagree": 0}, "on_each_pair's_order": {"agree": 3, "disagree": 0}, "mean_difference": -1.97, "mean_absolute_difference_as_percent_of_the_mean_size": 38.3, "mean_absolute_difference_in_changes_between_members_as_percent_of_their_mean_size": 56.0}, "rev-vdW-DF2 against r²SCAN+rVV10": {"on_each_member's_sign": {"agree": 3, "disagree": 0}, "on_each_pair's_order": {"agree": 3, "disagree": 0}, "mean_difference": -1.01, "mean_absolute_difference_as_percent_of_the_mean_size": 19.6, "mean_absolute_difference_in_changes_between_members_as_percent_of_their_mean_size": 31.0}, "HSE06 against r²SCAN+rVV10": {"on_each_member's_sign": {"agree": 3, "disagree": 0}, "on_each_pair's_order": {"agree": 3, "disagree": 0}, "mean_difference": -0.68, "mean_absolute_difference_as_percent_of_the_mean_size": 13.2, "mean_absolute_difference_in_changes_between_members_as_percent_of_their_mean_size": 31.0}}}, {"quantity": "the energy to take off SiCl₄(g), in eV", "methods_and_checks": ["r²SCAN+rVV10. Each value is one local removal from the lowest structure that a search found, with ligands from within 5 Å. What stays behind was only relaxed, so a value is an upper bound, and can jump by several eV between members with the atom that was within reach and how well its hole heals. All the methods share those structures, so their agreement doesn't make such a jump a trend in etching. None has been checked against a measurement. RPBE, rev-vdW-DF2 and HSE06 are single points on the r²SCAN+rVV10 structures and lattice, and of those only rev-vdW-DF2 has dispersion. The cell keeps the untreated lattice, so a modified layer can be strained. Energies have no zero-point, thermal or spin–orbit terms, and none is a barrier."], "members": [{"member": "7.5 per nm², or 4 for each (1×1) cell of the unreconstructed face", "note": "Bonds cut: 3 C–Si and 3 Si–Cl. It had 1 of its 4 ligands, and took 3 from other atoms.", "r²SCAN+rVV10": 4.35, "RPBE": 1.02, "rev-vdW-DF2": 2.86, "HSE06": 2.92}, {"member": "11.2 per nm², or 6 for each (1×1) cell of the unreconstructed face", "note": "Bonds cut: 2 Si–Cl and 1 C–Si. It had 3 of its 4 ligands, and took 1 from other atoms.", "r²SCAN+rVV10": 1.87, "RPBE": 0.25, "rev-vdW-DF2": 1.84, "HSE06": 1.12}, {"member": "14.9 per nm², or 8 for each (1×1) cell of the unreconstructed face", "note": "Bonds cut: 1 C–Si and 1 Si–Cl. It had 3 of its 4 ligands, and took 1 from other atoms.", "r²SCAN+rVV10": 0.41, "RPBE": -0.96, "rev-vdW-DF2": 0.37, "HSE06": -0.37}, {"member": "18.6 per nm², or 10 for each (1×1) cell of the unreconstructed face", "note": "Bonds cut: 1 C–Si and 1 C–Cl. It had 3 of its 4 ligands, and took 1 from other atoms.", "r²SCAN+rVV10": -0.07, "RPBE": -1.61, "rev-vdW-DF2": 0.08, "HSE06": -1.01}], "agreement": {"margin": 0.03, "all methods": {"on_each_member's_sign": {"agree": 2, "disagree": 2}, "on_each_pair's_order": {"agree": 6, "disagree": 0}}, "RPBE against r²SCAN+rVV10": {"on_each_member's_sign": {"agree": 3, "disagree": 1}, "on_each_pair's_order": {"agree": 6, "disagree": 0}, "mean_difference": -1.96, "mean_absolute_difference_as_percent_of_the_mean_size": 117.3, "mean_absolute_difference_in_changes_between_members_as_percent_of_their_mean_size": 40.5}, "rev-vdW-DF2 against r²SCAN+rVV10": {"on_each_member's_sign": {"agree": 3, "disagree": 1}, "on_each_pair's_order": {"agree": 6, "disagree": 0}, "mean_difference": -0.352, "mean_absolute_difference_as_percent_of_the_mean_size": 25.5, "mean_absolute_difference_in_changes_between_members_as_percent_of_their_mean_size": 33.5}, "HSE06 against r²SCAN+rVV10": {"on_each_member's_sign": {"agree": 3, "disagree": 1}, "on_each_pair's_order": {"agree": 6, "disagree": 0}, "mean_difference": -0.975, "mean_absolute_difference_as_percent_of_the_mean_size": 58.2, "mean_absolute_difference_in_changes_between_members_as_percent_of_their_mean_size": 14.9}}}, {"quantity": "the energy to take off CCl₄(g), in eV", "methods_and_checks": ["r²SCAN+rVV10. Each value is one local removal from the lowest structure that a search found, with ligands from within 5 Å. What stays behind was only relaxed, so a value is an upper bound, and can jump by several eV between members with the atom that was within reach and how well its hole heals. All the methods share those structures, so their agreement doesn't make such a jump a trend in etching. None has been checked against a measurement. RPBE, rev-vdW-DF2 and HSE06 are single points on the r²SCAN+rVV10 structures and lattice, and of those only rev-vdW-DF2 has dispersion. The cell keeps the untreated lattice, so a modified layer can be strained. Energies have no zero-point, thermal or spin–orbit terms, and none is a barrier."], "members": [{"member": "7.5 per nm², or 4 for each (1×1) cell of the unreconstructed face", "note": "Bonds cut: 4 Si–Cl and 3 C–Si. It had none of its 4 ligands, and took 4 from other atoms.", "r²SCAN+rVV10": 9.27, "RPBE": 5.86, "rev-vdW-DF2": 7.58, "HSE06": 7.87}, {"member": "11.2 per nm², or 6 for each (1×1) cell of the unreconstructed face", "note": "Bonds cut: 5 Si–Cl, 2 C–Si and 1 C–C. It had none of its 4 ligands, and took 4 from other atoms.", "r²SCAN+rVV10": 8.5, "RPBE": 6.5, "rev-vdW-DF2": 7.81, "HSE06": 7.75}, {"member": "14.9 per nm², or 8 for each (1×1) cell of the unreconstructed face", "note": "Bonds cut: 1 C–Si, 1 C–C and 4 Si–Cl. It had none of its 4 ligands, and took 4 from other atoms.", "r²SCAN+rVV10": 7.04, "RPBE": 5.25, "rev-vdW-DF2": 6.3, "HSE06": 6.22}, {"member": "18.6 per nm², or 10 for each (1×1) cell of the unreconstructed face", "note": "Bonds cut: 1 C–Si, 1 C–C, 1 C–Cl and 2 Si–Cl. It had 1 of its 4 ligands, and took 3 from other atoms. Its own record lists a doubt.", "r²SCAN+rVV10": 3.61, "RPBE": 0.75, "rev-vdW-DF2": 3.28, "HSE06": 2.27}], "agreement": {"margin": 0.03, "all methods": {"on_each_member's_sign": {"agree": 4, "disagree": 0}, "on_each_pair's_order": {"agree": 5, "disagree": 1}}, "RPBE against r²SCAN+rVV10": {"on_each_member's_sign": {"agree": 4, "disagree": 0}, "on_each_pair's_order": {"agree": 5, "disagree": 1}, "mean_difference": -2.51, "mean_absolute_difference_as_percent_of_the_mean_size": 35.4, "mean_absolute_difference_in_changes_between_members_as_percent_of_their_mean_size": 31.0}, "rev-vdW-DF2 against r²SCAN+rVV10": {"on_each_member's_sign": {"agree": 4, "disagree": 0}, "on_each_pair's_order": {"agree": 5, "disagree": 1}, "mean_difference": -0.863, "mean_absolute_difference_as_percent_of_the_mean_size": 12.1, "mean_absolute_difference_in_changes_between_members_as_percent_of_their_mean_size": 22.4}, "HSE06 against r²SCAN+rVV10": {"on_each_member's_sign": {"agree": 4, "disagree": 0}, "on_each_pair's_order": {"agree": 6, "disagree": 0}, "mean_difference": -1.08, "mean_absolute_difference_as_percent_of_the_mean_size": 15.2, "mean_absolute_difference_in_changes_between_members_as_percent_of_their_mean_size": 13.4}}}, {"quantity": "the energy to take off SiCl₃(g), in eV", "methods_and_checks": ["r²SCAN+rVV10. Each value is one local removal from the lowest structure that a search found, with ligands from within 5 Å. What stays behind was only relaxed, so a value is an upper bound, and can jump by several eV between members with the atom that was within reach and how well its hole heals. All the methods share those structures, so their agreement doesn't make such a jump a trend in etching. None has been checked against a measurement. RPBE, rev-vdW-DF2 and HSE06 are single points on the r²SCAN+rVV10 structures and lattice, and of those only rev-vdW-DF2 has dispersion. The cell keeps the untreated lattice, so a modified layer can be strained. Energies have no zero-point, thermal or spin–orbit terms, and none is a barrier."], "members": [{"member": "11.2 per nm², or 6 for each (1×1) cell of the unreconstructed face", "note": "Bonds cut: 1 C–Si. It had 3 of its 3 ligands already.", "r²SCAN+rVV10": 2.67, "RPBE": 1.64, "rev-vdW-DF2": 2.68, "HSE06": 2.1}, {"member": "14.9 per nm², or 8 for each (1×1) cell of the unreconstructed face", "note": "Bonds cut: 3 C–Si and 3 Si–Cl. It had 1 of its 3 ligands, and took 2 from other atoms.", "r²SCAN+rVV10": 4.61, "RPBE": 1.95, "rev-vdW-DF2": 4.23, "HSE06": 3.76}, {"member": "18.6 per nm², or 10 for each (1×1) cell of the unreconstructed face", "note": "Bonds cut: 1 C–Si. It had 3 of its 3 ligands already.", "r²SCAN+rVV10": 1.54, "RPBE": -0.05, "rev-vdW-DF2": 1.55, "HSE06": 0.93}], "agreement": {"margin": 0.03, "all methods": {"on_each_member's_sign": {"agree": 2, "disagree": 1}, "on_each_pair's_order": {"agree": 3, "disagree": 0}}, "RPBE against r²SCAN+rVV10": {"on_each_member's_sign": {"agree": 2, "disagree": 1}, "on_each_pair's_order": {"agree": 3, "disagree": 0}, "mean_difference": -1.76, "mean_absolute_difference_as_percent_of_the_mean_size": 59.9, "mean_absolute_difference_in_changes_between_members_as_percent_of_their_mean_size": 53.1}, "rev-vdW-DF2 against r²SCAN+rVV10": {"on_each_member's_sign": {"agree": 3, "disagree": 0}, "on_each_pair's_order": {"agree": 3, "disagree": 0}, "mean_difference": -0.12, "mean_absolute_difference_as_percent_of_the_mean_size": 4.5, "mean_absolute_difference_in_changes_between_members_as_percent_of_their_mean_size": 12.7}, "HSE06 against r²SCAN+rVV10": {"on_each_member's_sign": {"agree": 3, "disagree": 0}, "on_each_pair's_order": {"agree": 3, "disagree": 0}, "mean_difference": -0.677, "mean_absolute_difference_as_percent_of_the_mean_size": 23.0, "mean_absolute_difference_in_changes_between_members_as_percent_of_their_mean_size": 9.1}}}]}